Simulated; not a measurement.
{"formula": "TlPt2S3", "space_group": "R-3m", "property": "orbital make-up of the electronic states", "method": {"name": "r²SCAN+rVV10, with Löwdin's projections of the states", "program": "our DFT code", "known_error": "In our tests on 61 crystals, our DFT code and VASP agreed within 0.05 eV on a centre and 1 point on a share nine times in ten, but another choice of orbitals often changes a share by 10 to 60% of itself, and typically moves a centre by 0.1 eV, or by 0.3 for an early metal's d and 0.7 for a metal's p."}, "notes": ["Our DFT code projects the states on free atoms' orbitals, made orthogonal by Löwdin's method, and our own script averages over energy, so counts and shares are approximate.", "A shell's centre is the mean energy of the middle 80% of its filled states, over all its element's atoms, and its marks are the means around their 10% and 90% points. Its count includes its share of the bonds, so a formally empty shell has one too.", "Energies are from the valence-band top, and states are counted down to −12 eV, or −17 for Tl 6s, Tl 6p and S 3p. A shell may have gaps between its marks, so its centre is a mean and needn't be a level. Weight in a distant band can pull a mark far out, and the centre too.", "The shares of the highest filled and the lowest empty state are means over any states that are degenerate with them. Those within 0.3 eV can differ, since a flatter band nearby can outweigh that state.", "The rest of the states lies in shells that aren't named, such as most elements' outer s, or in no orbital, as between the atoms. Most metals' empty p shells aren't projected on, so their neighbours' counts and shares take in part of that weight.", "These states are calculated without spin–orbit coupling, which would split Pt 5d and Tl 6p.", "The remaining notes are on the crystal's structure and ground state.", "The gap in r²SCAN+rVV10 is typically 20 to 30% too narrow, by our tests.", "With spin–orbit coupling a gap in r²SCAN+rVV10 is usually too narrow, so it needn't be nearer the real one than the gap without."], "values": {"filled_shells": {"Tl 6s": {"electrons_per_atom": 1.9, "centre_eV": -4.57, "lower_mark_eV": -6.6, "upper_mark_eV": -0.8}, "Tl 6p": {"electrons_per_atom": 1.0, "centre_eV": null, "lower_mark_eV": null, "upper_mark_eV": -1.0}, "Pt 5d": {"electrons_per_atom": 8.5, "centre_eV": -3.11, "lower_mark_eV": -5.9, "upper_mark_eV": -0.9}, "S 3p": {"electrons_per_atom": 4.4, "centre_eV": -3.51, "lower_mark_eV": -6.3, "upper_mark_eV": -0.7}}, "shares_within_0.3_eV_of_the_valence_band_top_percent": {"S 3p": 48, "Pt 5d": 36, "Tl 6s": 9, "Tl 6p": 2, "the rest": 5}, "shares_within_0.3_eV_of_the_conduction_band_bottom_percent": {"S 3p": 47, "Pt 5d": 34, "Tl 6p": 9, "the rest": 11}, "shares_of_the_highest_filled_state_percent": {"Pt 5d": 33, "Tl 6s": 29, "S 3p": 18, "Tl 6p": 6, "the rest": 15}, "shares_of_the_lowest_empty_state_percent": {"S 3p": 51, "Pt 5d": 38, "Tl 6p": 1, "the rest": 11}}, "structure": {"cell": {"a": 7.066, "c": 18.163}, "sites": [["Tl", "6c", 0, 0, 0.2083], ["Pt", "3a", 0, 0, 0], ["Pt", "9e", 0.5, 0, 0], ["S", "18h", 0.1635, 0.8365, 0.601]], "relaxed_in": "r²SCAN+rVV10", "starting_structure": "a calculated one from the Alexandria database"}, "ground_state": {"method": "r²SCAN+rVV10", "program": "our DFT code", "energy_above_hull_meV_per_atom": 6, "magnetic_order": "none"}, "notes_on_the_results": {"notes": ["Part of Tl 6p lies far down, among the s bands, which pull its lower mark down to −12.5 eV, and can pull its centre too, which comes out at −3.92 eV, so neither is given as a value.", "The remaining notes are on the crystal's structure and ground state.", "The crystal lies 6 meV per atom above another structure of this formula, one from the Materials Project in space group P-3m1."]}, "run_times": {"this_property": ["Our DFT code, r²SCAN+rVV10 single point with density of states (12 atoms, 5×5×5 k-mesh, 10×10×10 k-mesh for the density of states): 33 s on 16 vCPUs (Intel Xeon)."]}}